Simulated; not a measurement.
{"step": "SiBr2I2* → SiBrI2* + Br*", "face": "TiSi(210)", "about": "Part of a network of reactions for the thermal atomic layer deposition of TiSi on itself. The slab was cut from the crystal at rev-vdW-DF2's lattice (a = 6.520, b = 3.632, c = 4.994 Å), and is 8.2 Å thick, with its lowest 56% of atoms held and Si outermost. In rev-vdW-DF2 it had the lowest surface energy of 38 endings of 9 low-index faces that aren't polar, each in its smallest cell, at chemical potentials midway between those of the film's equilibria with its two neighbouring solids. In rev-vdW-DF2's tests of this slab with Cl, CO and an adatom, a finer k-mesh than the energies' moved an energy of adsorption by up to 0.005 eV (0.3%), a wider cell (where the site was the same) by 0.006 eV (0.4%), and more held layers by 0.03 eV (1.6%), where the percentages are of those energies' mean size.", "method": "Plane-wave PAW DFT in our DFT code. rev-vdW-DF2 made the structures and vibrations, from starts that learned potentials proposed, and r²SCAN+rVV10, optB88-vdW and RPBE are single points on those structures. optB88-vdW is close kin to rev-vdW-DF2, so their agreement shows little, and RPBE has no dispersion, so it binds large fragments too weakly. A star marks what is adsorbed. Each fragment is alone in its cell on a clean face, where a film that grows is crowded and rough. Energies are electronic, with no zero-point energy unless they say so. The slab is Ti32Si32, with its lowest 36 atoms held, in a cell of 0.97 nm² by 25 Å, with a dipole correction. Its k-mesh is 2×2 shifted for structures and 3×3 shifted for energies, which are extrapolated from a Gaussian smearing of 0.2 eV. Each energy had a search for lower electronic states. rev-vdW-DF2's also tested for a magnet, and the other methods have spin only where it found one. Wavenumbers are with the slab held still, so by the reduced mass the stretch of a bond to one of its atoms is too low, by up to about half where that atom is much the lighter. Reactants and products are each at their lowest found, and apart, from runs that aren't among those timed here. For a metal complex that any cycle doses, a whole silane, H2, O2, O3 and N2O, that is only among the forms in which it lands from the gas. Free molecules and solids were relaxed in rev-vdW-DF2 too, in cells and meshes of their own, and each method has one cutoff for them and the slab. Atoms count as bonded within 1.22 times the sum of their covalent radii plus 0.1 Å, and hollows of different stacking aren't told apart.", "search": "The learned potential PET-MAD began 18 scans and 40 guesses with the bonds half made, and refined the lowest, which it also tried at 24 other places. Another learned potential climbed from 32 copies of the lowest tops. DFT tried 2 of the lowest paths, and a lower one may exist. Moves between sites and conformers are taken to be faster than the step. One calculator jumped between all these structures, which is the likely cause of any warning on its trajectory's energy.", "known_errors": ["Against 15 barriers of small molecules on Ru, Rh, Ir and NiAl, derived from measurements (three are those of functionals that match molecular beams, one of them RPBE), the mean absolute error was 0.41 eV (46% of the mean size) in rev-vdW-DF2, 0.50 (55%) in r²SCAN+rVV10, 0.35 (39%) in optB88-vdW and 0.16 (18%) in RPBE. On average rev-vdW-DF2 put the 7 from the gas 0.56 eV (77%) too low, the 5 splittings on the surface 0.29 eV (31%) too low and the 3 recombinations 0.28 eV (22%) too high. In rev-vdW-DF2, 29 differences between them of over 0.2 eV (0.87 on average) were 58% off, and 86% had the right sign. So rev-vdW-DF2 missed our pass mark (0.2 eV and 25%, with differences under 50% off and 85% right in sign). RPBE met it. Trends between faces are barely tested. No measured case had a halogen, a precursor or a large ligand, or was on Mo or a silicide.", "A random 162 steps were searched again on PET-MAD alone, about three times as hard and from another seed. In rev-vdW-DF2 its top was over 0.1 eV lower (about 14% of a typical barrier) in 24, and that much higher in 11. Only 10 of the lower ones were converged saddles that lead to the products, and those were at most 0.5 eV lower.", "As a test of the program alone, VASP made r²SCAN+rVV10 single points on the same structures for 1099 steps of smaller fragments without spin. Its barriers differed from our DFT code's by a mean 0.004 eV (0.6% of their mean size), and by at most 0.03."], "outcome": "The top is a saddle that was converged on DFT's forces, with a negative curvature along its mode. DFT relaxations from its two sides gave the structures before and after it. Those could stop at 0.05 eV/Å, so either may be a shelf and no true minimum. The saddle's mode hardly changes the reacting Br–Si distance, so it's mainly another motion, such as a turn, a slide or an approach to the slab.", "top_above_the_reactants_eV": {"rev-vdW-DF2": 0.13, "r²SCAN+rVV10": 0.15, "optB88-vdW": 0.09, "RPBE": 0.07, "range": "0.08 eV, 73% of their mean size (0.06 eV without RPBE)"}, "top_above_the_free_molecule_eV": {"rev-vdW-DF2": -2.09, "r²SCAN+rVV10": -1.91, "optB88-vdW": -2.18, "RPBE": -0.53, "range": "1.65 eV, 98% of their mean size (0.27 eV without RPBE)", "signs": "agree"}, "reaction_energy_eV": {"rev-vdW-DF2": -0.89, "r²SCAN+rVV10": -0.93, "optB88-vdW": -0.93, "RPBE": -0.97, "range": "0.08 eV, 9% of their mean size (0.04 eV without RPBE)", "signs": "agree"}, "rates": {"about": "By transition-state theory, at kT/h over the highest in free energy of the top and the two sides, with no tunnelling, diffusion or count of equivalent paths. Where two fragments meet, a constant is per site, and is to be multiplied by both coverages. The adsorbate's atoms vibrate harmonically on a rigid slab, with imaginary modes and those under 50 cm⁻¹ raised to that, which understates the entropy of what is loosely bound.", "°C": [200, 300, 400], "forward": {"rev-vdW-DF2_zero_point_change_to_the_top_eV": -0.01, "rev-vdW-DF2_prefactor_over_the_top_at_300_°C_per_s": "2.1e+12", "log10_rate_constant_per_s": {"rev-vdW-DF2": [11.0, 11.2, 11.4], "r²SCAN+rVV10": [10.8, 11.1, 11.3], "optB88-vdW": [11.4, 11.6, 11.7], "RPBE": [11.7, 11.8, 11.9], "range": [0.9, 0.7, 0.6], "range_without_RPBE": [0.6, 0.5, 0.4]}}, "backward": {"rev-vdW-DF2_zero_point_change_to_the_top_eV": 0.0, "rev-vdW-DF2_prefactor_over_the_top_at_300_°C_per_s": "1.3e+12", "log10_rate_constant_per_s": {"rev-vdW-DF2": [1.2, 3.1, 4.5], "r²SCAN+rVV10": [0.7, 2.7, 4.1], "optB88-vdW": [1.3, 3.2, 4.5], "RPBE": [1.1, 3.0, 4.4], "range": [0.6, 0.5, 0.4], "range_without_RPBE": [0.6, 0.5, 0.4]}}, "from_the_gas": {"about": "Of an ideal gas that is trapped at every collision, and then either leaves or takes this step, on 15 sites a nm².", "collisions_per_site_and_s_at_10_Pa": [3800.0, 3500.0, 3200.0], "log10_chance_per_collision": {"rev-vdW-DF2": [0.0, 0.0, 0.0], "r²SCAN+rVV10": [0.0, 0.0, 0.0], "optB88-vdW": [0.0, 0.0, 0.0], "RPBE": [-0.2, -0.7, -1.2], "range": [0.2, 0.7, 1.2], "range_without_RPBE": [0.0, 0.0, 0.0]}}}, "in_rev-vdW-DF2": {"apart": {"SiBr2I2*": "Si to 1 Si; Br to 1 Ti; I to 1 Si and 2 Ti; I to 1 Ti", "Br*": "Br to 1 Ti", "SiBrI2*": "Si to 1 Ti; I to 1 Ti (×2)"}, "along_the_path": {"before": {"eV_against_the_top_on_the_structures_mesh": -0.04, "parting_Br1–Si2_Å": 2.85, "bonded": "Br to 2 Ti; Si to 1 Si; I to 1 Ti (×2)"}, "top": {"eV_against_the_top_on_the_structures_mesh": 0.0, "parting_Br1–Si2_Å": 2.93, "bonded": "Br to 1 Ti; Si to 1 Si; I to 1 Ti (×2)"}, "after": {"eV_against_the_top_on_the_structures_mesh": -0.14, "parting_Br1–Si2_Å": 3.24, "bonded": "Br to 1 Ti; Si to 1 Si; I to 1 Ti (×2)"}}, "at_the_top": {"bonds_to_the_slab_Å": {"Br1–Ti(s)": [2.58], "Si2–Si(s)": [2.52], "I4–Ti(s)": [2.87], "I5–Ti(s)": [2.83]}, "own_bonds_Å": {"Si2–Br3": 2.29, "Si2–I4": 2.72, "Si2–I5": 2.67}, "bader_charge_e": -0.95, "bader_charges_e": {"Br1": -0.55, "Si2": 0.98, "Br3": -0.59, "I4": -0.38, "I5": -0.4}, "work_function_eV": {"clean": 4.59, "with_it": 5.05}, "d_band_centre_of_the_bonded_atoms_when_clean_eV": 0.99, "largest_move_of_a_slab_atom_Å": 0.19, "wavenumbers_cm-1": "29i 27 30 39 49 66 70 84 91 94 100 136 208 247 383", "structure_Å": "Br1 0.00 0.00 1.89; Si2 2.85 0.41 2.42; Br3 2.34 -0.15 4.58; I4 3.02 3.13 2.49; I5 5.44 -0.26 2.50; Ti(s) 0.29 -1.40 -0.26; Si(s) 2.69 -0.45 0.06; Ti(s) 2.96 4.03 -0.24; Ti(s) 5.31 -0.36 -0.33"}}, "doubts": ["Some of these results are doubtful; see the notes after them."], "notes_on_the_results": {"doubts": ["On PET-MAD the molecule broke as it landed in 28 of 112 tries, so it probably also has a faster way to split than this one."]}, "run_times": ["a search for a fragment's poses with the learned potential PET-MAD (69 atoms): 629 s on 16 vCPUs (AMD EPYC).", "a search for a step's saddles with the learned potential PET-MAD (69 atoms): 881 s on 16 vCPUs (AMD EPYC).", "rev-vdW-DF2 search for a saddle and its ends in our DFT code, with the learned potential PET-MAD choosing the steps (69 atoms): 418 s on 16 vCPUs (AMD EPYC).", "rev-vdW-DF2 relaxation of a slab in our DFT code (64 atoms): 52 s on 16 vCPUs (Intel Xeon).", "rev-vdW-DF2 single point on a slab in our DFT code, with a search for lower electronic states, 3 runs (64 to 69 atoms): 60 to 227 s each on 16 vCPUs (AMD EPYC, Intel Xeon).", "r²SCAN+rVV10 single point on a slab in our DFT code, with a search for lower electronic states, 2 runs (64 to 69 atoms): 137 to 346 s each on 16 vCPUs (Intel Xeon).", "optB88-vdW single point on a slab in our DFT code, with a search for lower electronic states, 2 runs (64 to 69 atoms): 55 to 72 s each on 16 vCPUs (Intel Xeon).", "RPBE single point on a slab in our DFT code, with a search for lower electronic states, 2 runs (64 to 69 atoms): 26 to 32 s each on 16 vCPUs (AMD EPYC, Intel Xeon).", "searches for saddles and their ends with a learned potential, and not DFT (69 atoms): 24 s on one shared H100.", "rev-vdW-DF2 force constants of an adsorbate by finite differences in our DFT code (69 atoms): 345 s on 16 vCPUs (Intel Xeon)."]}